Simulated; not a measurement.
{"formula": "HfO2", "space_group": "P2_1/c", "property": "a dopant's or impurity's charge states, levels and formation energy", "of": {"defect": "P on Hf's site"}, "series": ["Guests on Hf's site in HfO2 (P2_1/c)", "P on Hf's site in different crystals"], "results": {"r²SCAN": {"method": {"name": "r²SCAN supercell at one k-point, searched from several starting structures in PBEsol, with more supplied afterwards, corrected for its size, and set against HSE06's band edges, with the energies of the states that are stable or nearly so from a larger supercell of 144 atoms", "program": "VASP 6.6.1 for the supercells and the alignment of the band edges, and our DFT code for the host's permittivities, gap in HSE06 and competing phases, with our own scripts for the search, the relaxations and the size correction", "known_error": "As it's run here, 16 levels of single donors were 0.12 eV from measured ones on average, or 39% of their mean depth. It gave no value for 4 more, which may be the harder ones. The tests of the method as it's run here weren't blind: the calculation, and our rules for which values count, were refined after results on those cases had been seen, though nothing was fitted to them. With earlier builds and no larger supercell, a blind test missed our pass mark on 20 donors, whose depths were 0.15 eV from measured ones on average (75% of the mean depth). Formation energies were checked only for 8 interstitial 3d metals in Si, and were 0.43 eV (16%) from measured ones on average, and mostly too low.", "formation_energies": "They are VASP's, all lowered by 0.25 eV, which is our DFT code's difference from it on single points at a charge of +1, each with its own elements. That is because VASP's PAW files here are lighter. At a charge of −5 the shifted energy still lies about 0.18 eV below our DFT code's."}, "values": {"host_band_gap_in_HSE06_eV": 5.68, "stable_charges": [1, -1, -5], "further_charges_may_be_stable": true, "transition_levels": [{"charges": "+1/-1", "above_valence_band_eV": 3.04, "below_conduction_band_eV": 2.64}, {"charges": "-1/-5", "above_valence_band_eV": 5.22, "below_conduction_band_eV": 0.47}], "formation_energy_with_fermi_level_at_valence_band_top_eV": {"+1": -0.13, "0": 3.26, "-1": 5.95, "-2": 12.01, "-3": 16.67, "-4": 22.14, "-5": 26.81}, "formation_energy_with_fermi_level_in_mid_gap_eV": 2.71, "growth_for_these_energies": {"favours_the_defect": "most", "chemical_potentials_from_elements_at_0_K_eV": {"P": 0.0, "Hf": -4.33}, "in_equilibrium_with": ["elemental P", "solid Hf₂O(PO₄)₂ from the Materials Project"]}}, "bader_charges": {"method": "Bader's partition of r²SCAN's density in our DFT code, on VASP's structures and spins, in units of e. They are usually much smaller than formal charges.", "by_the_cell's_charge": {"+1": {"guest": 3.84, "atom_that_it_replaces": 2.73, "nearest_neighbours": [{"element": "O", "count": 4, "mean_charge": -1.53, "in_the_perfect_crystal": -1.35}]}, "−1": {"guest": 2.34, "atom_that_it_replaces": 2.73, "nearest_neighbours": [{"element": "O", "count": 3, "mean_charge": -1.5, "in_the_perfect_crystal": -1.34}]}, "−5": {"guest": -0.18, "atom_that_it_replaces": 2.73, "nearest_neighbours": [{"element": "O", "count": 1, "mean_charge": -1.43, "in_the_perfect_crystal": -1.34}]}}}, "second_code": {"method": "Our DFT code repeated the stable states in r²SCAN as single points on VASP's structures and spins, with its own PAW files and its own energies of the elements. It then searched each for a lower electronic state, with the spin free and the atoms held. The structures, the band edges, any change in a larger supercell and any hydrogen-like estimate are taken from the first calculation, so those aren't checked.", "levels_above_valence_band": {"(+1/−1)": {"VASP_eV": 3.04, "dft_eV": 3.1, "difference_as_percent_of_the_gap": 1.1}, "(−1/−5)": {"VASP_eV": 5.22, "dft_eV": 5.23, "difference_as_percent_of_the_gap": 0.2}}, "formation_energy_from_the_elements_in_mid_gap": {"VASP_eV": 7.29, "dft_eV": 7.04, "difference_as_percent": -3.5}, "search_by_charge": {"+1": "It found no state more than 0.05 eV lower.", "−1": "It found no state more than 0.05 eV lower.", "−5": "It found no state more than 0.05 eV lower."}}}, "HSE06": {"method": {"name": "HSE06 supercell at one k-point, with the atoms relaxed from where r²SCAN left them after a search in PBEsol, and from the structures that were supplied afterwards, and corrected for its size, with r²SCAN's changes of energy in a larger supercell of 144 atoms", "program": "Our DFT code, after the semilocal runs in VASP 6.6.1, with our own scripts for the search, the relaxations and the size correction", "known_error": "As it's run here, 19 levels of single donors were 0.10 eV from measured ones on average, or 32% of their mean depth. It gave no value for 1 more, which may be the harder ones. The tests of the method as it's run here weren't blind: the calculation, and our rules for which values count, were refined after results on those cases had been seen, though nothing was fitted to them. With an earlier build of VASP, no larger supercell and the atoms held, a blind test missed our pass mark on 20 donors, whose depths were 0.13 eV from measured ones on average (59% of the mean depth)."}, "values": {"host_band_gap_eV": 5.72, "stable_charges": [1, -1, -5], "further_charges_may_be_stable": true, "transition_levels": [{"charges": "+1/-1", "above_valence_band_eV": 3.2, "below_conduction_band_eV": 2.52}, {"charges": "-1/-5", "above_valence_band_eV": 5.38, "below_conduction_band_eV": 0.35}]}}, "DD-RSH-CAM": {"method": {"name": "DD-RSH-CAM supercell at one k-point, with the atoms relaxed from where r²SCAN left them after a search in PBEsol, and from the structures that were supplied afterwards, and corrected for its size, with r²SCAN's changes of energy in a larger supercell of 144 atoms", "program": "Our DFT code, after the semilocal runs in VASP 6.6.1, with our own scripts for the search, the relaxations and the size correction", "known_error": "As it's run here, 20 levels of single donors were 0.15 eV from measured ones on average, or 50% of their mean depth, and mostly too deep. The tests of the method as it's run here weren't blind: the calculation, and our rules for which values count, were refined after results on those cases had been seen, though nothing was fitted to them. With an earlier build of VASP, no larger supercell and the atoms held, a blind test missed our pass mark on 17 donors, whose depths were 0.19 eV from measured ones on average (79% of the mean depth)."}, "values": {"host_band_gap_eV": 6.84, "stable_charges": [1, -1, -5], "further_charges_may_be_stable": true, "transition_levels": [{"charges": "+1/-1", "above_valence_band_eV": 4.0, "below_conduction_band_eV": 2.85}, {"charges": "-1/-5", "above_valence_band_eV": 6.16, "below_conduction_band_eV": 0.69}]}}}, "formation_energy_from_the_elements_in_mid_gap": {"about": "The guest comes from its element at 0 K, and any atom that it replaces returns to its own, so no compound limits their chemical potentials. The Fermi level is in the middle of HSE06's gap, and each method has its own lowest charge there. The elements have r²SCAN's structures and magnetic orders in each method, but for weak moments and moves worth under 0.05 eV, and any change that r²SCAN found in a larger supercell is added in each. Unless it's noted otherwise, the r²SCAN and rev-vdW-DF2 values are VASP's, shifted by our DFT code's difference from it on single points in r²SCAN. The HSE06 value comes from the same code and supercells as its levels, with no dispersion forces. The rev-vdW-DF2 value comes from single points in VASP on r²SCAN's structures and spins, at each charge within 0.5 eV of the lowest in r²SCAN. HSE06's and rev-vdW-DF2's formation energies haven't been checked against measurements. The charge in mid-gap is +1 in r²SCAN, +1 in HSE06, −1 in rev-vdW-DF2. HSE06's value rests on elemental Hf, and a hybrid is poorly suited to a metal with partly filled d bands. The shift of VASP's values is 0.25 eV downwards.", "r²SCAN": {"program": "VASP, shifted towards our DFT code", "charge": 1, "energy_eV": 7.04}, "HSE06": {"program": "our DFT code", "charge": 1, "energy_eV": 6.64, "by_charge_with_fermi_level_at_valence_band_top_eV": {"+1": 3.78, "−1": 10.18, "−5": 31.7}}, "rev-vdW-DF2": {"program": "VASP, shifted towards our DFT code", "charge": -1, "energy_eV": 6.95}, "agreement": {"on_the_sign": "they agree", "spread_eV": 0.4, "spread_as_percent_of_the_mean_size": 6}}, "explaining_quantities": {"about": "These are for the first supercell, and the charges that came out stable, except those whose energy is only an estimate. Each functional relaxes from the last one's structure, and stops once it's predicted to gain under 8 meV more (16 in r²SCAN, after its first step), so distances may be a few hundredths of an Å off its own minimum, or still the last one's. One k-point can split bonds that should be equal, by as much as 6% for a soft centre in a narrow gap, and so a splitting of that size doesn't show a real distortion. A guest's move off its site may be false too. Orbitals are Kohn–Sham ones at the supercell's one k-point, which misses the band edges, and count from that functional's own valence-band top with no correction for the cell's charge, so they aren't transition levels. The nearest atoms needn't all be bonded.", "host_band_edges_on_r²SCAN's_structure_with_the_mean_potentials_aligned": {"r²SCAN": {"valence_band_top_eV": 0.0, "conduction_band_bottom_eV": 4.55}, "HSE06": {"valence_band_top_eV": -0.7, "conduction_band_bottom_eV": 4.98}}, "host_static_permittivity_in_r²SCAN_principal_values": [14.6, 18.2, 20.1], "r²SCAN": {"moments_and_shares": "within VASP's atomic spheres", "nearest_atoms_of_the_replaced_atom_Å": {"O": [2.04, 2.05, 2.13, 2.14, 2.16, 2.24, 2.25]}, "by_charge": {"+1": {"nearest_atoms_Å": {"O": [1.54, 1.56, 1.56, 1.61, 2.93, 2.97], "Hf": [2.98]}, "guest_off_its_site_Å": 0.66, "largest_move_of_a_host_atom_Å": 0.89, "the_cell's_moment_μB": 0, "highest_filled_orbital": {"eV": -0.05, "percent_on_the_guest": 0}, "lowest_empty_orbital": {"eV": 4.81, "percent_on_the_guest": 2}}, "-1": {"nearest_atoms_Å": {"O": [1.63, 1.65, 1.68, 2.76, 2.81, 2.83, 2.84]}, "guest_off_its_site_Å": 0.6, "largest_move_of_a_host_atom_Å": 0.3, "the_cell's_moment_μB": 0, "highest_filled_orbital": {"eV": 1.54, "percent_on_the_guest": 39}, "lowest_empty_orbital": {"eV": 4.85, "percent_on_the_guest": 0}}, "-5": {"nearest_atoms_Å": {"O": [1.77, 2.31, 2.89, 2.91, 2.95], "Hf": [2.47, 2.78]}, "guest_off_its_site_Å": 1.47, "largest_move_of_a_host_atom_Å": 1.22, "the_cell's_moment_μB": 0, "highest_filled_orbital": {"eV": 2.73, "percent_on_the_guest": 43}, "lowest_empty_orbital": {"eV": 4.85, "percent_on_the_guest": 0}}}}, "HSE06": {"moments_and_shares": "Hirshfeld's and Voronoi's, in our DFT code", "nearest_atoms_of_the_replaced_atom_Å": {"O": [2.04, 2.05, 2.13, 2.14, 2.16, 2.24, 2.25]}, "by_charge": {"+1": {"nearest_atoms_Å": {"O": [1.53, 1.55, 1.55, 1.59, 2.94, 2.98], "Hf": [2.97]}, "guest_off_its_site_Å": 0.67, "largest_move_of_a_host_atom_Å": 0.91, "the_cell's_moment_μB": 0, "highest_filled_orbital": {"eV": -0.04, "percent_on_the_guest": 0}, "lowest_empty_orbital": {"eV": 5.99, "percent_on_the_guest": 1}}, "-1": {"nearest_atoms_Å": {"O": [1.63, 1.65, 1.68, 2.75, 2.79, 2.81, 2.83]}, "guest_off_its_site_Å": 0.59, "largest_move_of_a_host_atom_Å": 0.3, "the_cell's_moment_μB": 0, "highest_filled_orbital": {"eV": 1.68, "percent_on_the_guest": 45}, "lowest_empty_orbital": {"eV": 6.02, "percent_on_the_guest": 0}}, "-5": {"nearest_atoms_Å": {"O": [1.76, 2.31, 2.9, 2.9, 2.95], "Hf": [2.46, 2.77]}, "guest_off_its_site_Å": 1.47, "largest_move_of_a_host_atom_Å": 1.21, "the_cell's_moment_μB": 0, "highest_filled_orbital": {"eV": 3.11, "percent_on_the_guest": 52}, "lowest_empty_orbital": {"eV": 6.01, "percent_on_the_guest": 0}}}}, "DD-RSH-CAM": {"moments_and_shares": "Hirshfeld's and Voronoi's, in our DFT code", "nearest_atoms_of_the_replaced_atom_Å": {"O": [2.05, 2.05, 2.13, 2.14, 2.15, 2.24, 2.25]}, "by_charge": {"+1": {"nearest_atoms_Å": {"O": [1.51, 1.53, 1.53, 1.57, 2.97, 3.0], "Hf": [2.96]}, "guest_off_its_site_Å": 0.68, "largest_move_of_a_host_atom_Å": 0.95, "the_cell's_moment_μB": 0, "highest_filled_orbital": {"eV": -0.05, "percent_on_the_guest": 0}, "lowest_empty_orbital": {"eV": 7.09, "percent_on_the_guest": 1}}, "-1": {"nearest_atoms_Å": {"O": [1.63, 1.64, 1.67, 2.76, 2.82, 2.84, 2.84]}, "guest_off_its_site_Å": 0.6, "largest_move_of_a_host_atom_Å": 0.31, "the_cell's_moment_μB": 0, "highest_filled_orbital": {"eV": 1.91, "percent_on_the_guest": 47}, "lowest_empty_orbital": {"eV": 7.13, "percent_on_the_guest": 0}}, "-5": {"nearest_atoms_Å": {"O": [1.74, 2.33, 2.9, 2.93, 2.96], "Hf": [2.48, 2.8]}, "guest_off_its_site_Å": 1.46, "largest_move_of_a_host_atom_Å": 1.19, "the_cell's_moment_μB": 0, "highest_filled_orbital": {"eV": 3.51, "percent_on_the_guest": 53}, "lowest_empty_orbital": {"eV": 7.13, "percent_on_the_guest": 0}}}}}, "structure": {"host": {"relaxed_in": "r²SCAN", "relaxed_by": "our DFT code", "cell": {"a": 5.113, "b": 5.182, "c": 5.295, "beta": 99.47}, "sites": [["Hf", "4e", 0.2237, 0.0419, 0.2917], ["O", "4e", 0.052, 0.7423, 0.5215], ["O", "4e", 0.4299, 0.1661, 0.6561]], "starting_structure": "a measured one from the Crystallography Open Database"}, "defect_in_r²SCAN": {"supercell_vectors_Å": [[5.978, -5.182, -5.23], [5.978, 5.182, -5.23], [3.385, 0.0, 10.441]], "the_16_nearest_atoms_from_the_guest_by_charge_Å": {"+1": [["O", -1.02, -0.82, -0.81], ["O", 1.23, -0.94, 0.22], ["O", 0.46, 1.31, -0.71], ["O", -0.05, 0.49, 1.53], ["O", -1.94, -1.7, 1.4], ["O", -2.45, 1.24, 1.13], ["Hf", 1.89, -0.42, 2.27], ["O", -1.94, 1.34, -1.84], ["O", 2.87, 1.15, 1.01], ["O", 1.52, -1.93, -2.28], ["Hf", -0.28, 2.22, -2.66], ["O", 0.62, -1.87, 2.91], ["Hf", 2.28, 2.64, -0.39], ["O", 0.96, 0.7, -3.31], ["Hf", 2.3, -2.65, -0.44], ["Hf", -1.18, 2.16, 2.56]], "-1": [["O", 0.67, 1.25, -0.81], ["O", 1.26, -1.05, 0.1], ["O", 0.27, 0.56, 1.56], ["O", -2.33, 1.08, 1.03], ["O", -1.32, -1.79, -1.73], ["O", -1.81, -1.85, 1.15], ["O", -1.8, 1.0, -1.95], ["Hf", 2.0, -0.6, 2.08], ["O", 3.02, 0.97, 0.82], ["Hf", -1.07, 1.99, 2.46], ["Hf", -0.17, 1.97, -2.77], ["O", 0.72, -2.05, 2.71], ["Hf", 2.39, 2.47, -0.58], ["O", 1.59, -2.12, -2.46], ["Hf", -2.74, 2.33, -0.56], ["O", 1.06, 0.48, -3.47]], "-5": [["O", -0.03, 1.72, -0.41], ["O", 0.1, -1.91, 1.3], ["Hf", 0.8, -0.24, 2.32], ["Hf", 1.43, -2.38, -0.05], ["O", -0.74, 0.89, 2.65], ["O", -2.19, -1.52, -1.17], ["O", 2.19, 1.41, 1.37], ["O", 0.84, -1.96, -2.11], ["O", 0.24, 0.87, -2.97], ["O", -2.61, 1.34, -1.34], ["Hf", 1.89, -0.26, -2.6], ["O", 2.67, 1.31, -1.31], ["Hf", 1.6, 2.87, -0.08], ["Hf", -0.98, 2.32, -2.19], ["O", 2.7, -1.32, 1.58], ["O", 3.1, -1.26, -1.04]]}}}, "notes": {"on all the methods": ["Charges from +1 to −5 were calculated, in a supercell of 72 atoms whose images lie 9.5 Å apart. There, at one mean-value k-point, away from Γ, VASP relaxed 63 defect structures with PBEsol, and then, with r²SCAN, the best at each charge that the defect held. A relaxation stops, often at its first step in the second functional, once it is predicted to gain under 4 meV more in the first or 8 meV in the second (16 after its first step), and that gain is counted. One that runs out of steps may have up to 50 meV left. The size correction (after Kumagai and Oba) uses a static permittivity of 15 to 20 by axis. Of the structures in PBEsol, 36 began from random distortions, at charges of +1, 0 and −1. Where PBEsol left other forms near the best there, the lowest few were relaxed in r²SCAN too. Last, four in PBEsol began from the best structure of a nearby charge. That stage found no clearly lower state that is counted. Since the first supercell's size can decide between close structures, one more of them, at a charge of +1, was relaxed in r²SCAN in a larger one too. No clearly lower state came of that. After all that, four more structures were supplied, since other runs of ours suggested a lower state or a further stable charge. At −2, −3 and −4 there were three from a separate search of ours for the same defect, in r²SCAN and HSE06, whose moves of the atoms were copied from a wider supercell. At −5 there was one that we had relaxed from the structure that was supplied at the next charge. Each was relaxed in r²SCAN in the first supercell and, if it was sound there, in the larger one, which decides. At −2, −3, −4 and −5 it gave the only state that the defect holds by itself in r²SCAN. This study's search in PBEsol hadn't reached −2, −3, −4 and −5.", "Only the nearest neighbours are listed, so longer bonds may be left out.", "Every value leaves out spin–orbit coupling, which in r²SCAN hardly changes the host's gap.", "The host was relaxed with its symmetry kept. On a coarser k-mesh that both codes took, VASP's gap with the supercell's PAW files differs from our DFT code's in HSE06 by −0.087 eV (−1.5%), and in DD-RSH-CAM by −0.165 eV (−2.4%). The conduction-band bottom is set by our DFT code's gap, so depths below it from VASP's cells would change by as much against VASP's own.", "DD-RSH-CAM's share of exact exchange comes from the electronic permittivity in r²SCAN, and wasn't made self-consistent. Fitted to the screening in the random-phase approximation on r²SCAN's bands, its inverse range is 1.51 Å⁻¹.", "The search can still miss a lower structure. In 91 settled defects of a random sample, twelve further random starting structures at each charge that they held lowered the least energy at some Fermi level by over 0.1 eV in 11, in r²SCAN's first supercell. The median of those falls was 0.4 eV (17% of the gap), and the largest 1.9 eV. Counting unstable charges too, 27 of 424 states fell by over 0.1 eV. This record's values include no such further random structures.", "To scale any error here, 0.1 eV is 1.8% of this crystal's gap in HSE06. The tests and other runs of ours that the methods' notes cite mostly used earlier builds of the programs."], "on r²SCAN": ["Aligned by the mean electrostatic potential, HSE06's valence-band top lies 0.70 eV below r²SCAN's, and its conduction-band bottom 0.43 eV above r²SCAN's, whose gap is 4.55 eV with the supercell's settings. Unless it is said below, a deep level stays put while those edges move, so its depth changes by that edge's shift.", "With r²SCAN, VASP also relaxed the states that are stable or nearly so in a larger supercell, of 144 atoms whose images lie 12.4 Å apart, and corrected them likewise. That changed their energies by +0.13 eV at +1, +0.04 eV at 0, +0.04 eV at −1, −0.03 eV at −2, −0.02 eV at −3, +0.01 eV at −4 and +0.04 eV at −5. The results include those changes, while the structures and the relaxation that follows a capture are the first cell's. Any other charge takes the change of the nearest one that was repeated. Counting from the valence-band top, the first cell alone gave (+1/−1) at 3.09 eV; (−1/−5) at 5.21 eV. A still larger cell might move the formation energy by up to as much again, either way.", "The level (+1/−1) takes more than one electron at once (negative U), and there the charge 0 lies 0.35 eV higher. The level (−1/−5) takes more than one electron at once (negative U), and there the charge −2 lies 0.84 eV higher, −3 lies 0.30 eV higher and −4 lies 0.54 eV higher.", "At a charge of +1, it has 4 O at 1.54 to 1.61 Å, where Hf had 7 O at 2.04 to 2.25 Å (of which 3 O are now 2.93 to 2.99 Å away), and lies 0.7 Å off the site, and one O atom has moved 0.9 Å towards the defect's site. At a charge of −1, it has 3 O at 1.63 to 1.68 Å, where Hf had 7 O at 2.04 to 2.25 Å (of which 4 O are now 2.76 to 2.84 Å away), and lies 0.6 Å off the site. At a charge of −5, it has 1 O at 1.77 Å, where Hf had 7 O at 2.04 to 2.25 Å (of which 6 O are now 2.31 to 3.80 Å away), and lies 1.5 Å off the site, and one O atom has moved 1.2 Å off its site.", "At a charge of −3 it or the atoms near it can rearrange, but the best such structure that was found misses being stable by 0.30 eV where it comes nearest: it has 2 O at 1.67 Å, where Hf had 7 O at 2.04 to 2.25 Å (of which 5 O are now 2.79 to 4.16 Å away), and lies 1.8 Å off the site.", "At a charge of 0 the defect can capture an electron from the conduction-band bottom, which frees 3.00 eV. Of that relaxation, 0.35 eV is the correction for the cell's size, mostly for the ions' polarisation beyond it. The motion and its forces are only those within the cell. By the forces that set off that motion, the phonons' mean energy is 88 meV, and so the Huang–Rhys factor is 16. That makes the band 0.83 eV wide at half its height in the cold, and 0.86 eV at 300 K. The two states' parabolas cross 0.44 eV up, which is the classical barrier to capture without light. Any error in HSE06's gap passes into these energies. This capture is at the level (0/−1), 2.69 eV above the valence-band top and 3.00 eV below the conduction-band bottom. That isn't among the levels above, since the state at a charge of 0 misses being stable by 0.35 eV where it comes nearest. Stiff modes rule the phonons' mean energy, so the Huang–Rhys factor is a lower bound. In our tests of an earlier version of this method in GaN, emission peaks were 0.15 to 0.9 eV too low, or 4 to 26% of its gap.", "At a charge of −5 the correction for the cell's size is 2.5 eV. It takes the charge as a point, and hasn't been tested here at so high a charge, so what rests on that state is less sure than usual. The study stops at a charge of −5, though the defect may have room for more electrons. So a level may be missing, and the formation energy too high where the Fermi level is high.", "O₂ is taken as no richer than at 1000 K and 1 bar, and all else is at 0 K. With the Fermi level less than 0.13 eV above the valence-band top, or less than 0.32 eV below the conduction-band bottom, its energy is below zero, so it would form until it had pushed the Fermi level back.", "The size correction reaches 2.5 eV in the first supercell, so the energy at a charge of −4 and −5 is less sure. HSE06 often makes so wide a gap too narrow, by a few tenths of an eV or, in the widest, by over 2 eV, so levels may lie further from one edge or both than is given, and one just inside the true gap may be missed. The edges' error also passes into the formation energies of charged states, and of those with a shallow or localised carrier.", "The chemical potentials rest on energies at 0 K in r²SCAN, by our DFT code, of the elements, the host and any competing phases, each relaxed within its symmetry and searched for lower magnetic states in small cells. Those phases were picked from lists of known and predicted crystals by earlier calculations and learned potentials' estimates, so one may have been missed. Unmeasured cells that seem to be only the host with a little of the guest weren't counted."], "on HSE06": ["Our DFT code then relaxed the perfect cell and seven of the defect's structures in HSE06, on the same lattice. The perfect cell's atoms hardly moved. The valence-band top and the gap of 5.72 eV are HSE06's by our DFT code for the crystal's own cell, whose atoms were relaxed likewise, but on a k-mesh and with its symmetry kept. That widened the gap by 0.04 eV.", "At each structure's end our DFT code searched for a lower electronic state, with the net spin free. The atoms were held in that search, so it can miss a state that is lower only once they have moved. For the states that count it found none more than 0.03 eV lower.", "Last, this hybrid relaxed the defect straight from each supplied structure. At −2, −3, −4 and −5 that gave the state that counts, whose gain on relaxing is from there.", "With r²SCAN, VASP also relaxed the states that are stable or nearly so in a larger supercell, of 144 atoms whose images lie 12.4 Å apart, and corrected them likewise. That changed their energies by +0.13 eV at +1, +0.04 eV at 0, +0.04 eV at −1, −0.03 eV at −2, −0.02 eV at −3, +0.01 eV at −4 and +0.04 eV at −5. HSE06 wasn't run in that cell, and its energies at those charges are given the same changes. Any other charge takes the change of the nearest one that was repeated.", "As the Fermi level rises through the gap, the defect's charge goes from +1 to −1, then −5. (+1/−1) lies 3.20 eV above the valence-band top and 2.52 eV below the conduction-band bottom. It takes more than one electron at once (negative U), and there the charge 0 lies 0.55 eV higher. (−1/−5) lies 5.38 eV above the valence-band top and 0.35 eV below the conduction-band bottom. It takes more than one electron at once (negative U), and there the charge −2 lies 0.44 eV higher, −3 lies 0.31 eV higher and −4 lies 0.66 eV higher.", "Counting from the valence-band top, the study from r²SCAN's energies, in HSE06's gap of 5.68 eV on r²SCAN's structure, has (+1/−1) at 3.04 eV; (−1/−5) at 5.22 eV.", "At a charge of +1, it has 4 O at 1.53 to 1.59 Å, where Hf had 7 O at 2.04 to 2.24 Å (of which 3 O are now 2.94 to 2.99 Å away), and lies 0.7 Å off the site, and one O atom has moved 0.9 Å towards the defect's site. At a charge of −1, it has 3 O at 1.63 to 1.68 Å, where Hf had 7 O at 2.04 to 2.24 Å (of which 4 O are now 2.75 to 2.83 Å away), and lies 0.6 Å off the site. At a charge of −5, it has 1 O at 1.76 Å, where Hf had 7 O at 2.04 to 2.24 Å (of which 6 O are now 2.31 to 3.80 Å away), and lies 1.5 Å off the site, and one O atom has moved 1.2 Å off its site.", "At a charge of −3 it can rearrange, but the best such structure that was found misses being stable by 0.31 eV where it comes nearest: it has 2 O at 1.67 Å, where Hf had 7 O at 2.04 to 2.24 Å (of which 5 O are now 2.78 to 4.17 Å away), and lies 1.9 Å off the site.", "The defect's own relaxation in HSE06 gained 0.03 eV at +1, 0.01 eV at 0, 0.01 eV at −1, 0.26 eV at −2, 0.41 eV at −3, 0.57 eV at −4 and 0.02 eV at −5.", "At a charge of −5 the correction for the cell's size is 3.0 eV. It takes the charge as a point, and hasn't been tested here at so high a charge, so what rests on that state is less sure than usual. The study stops at a charge of −5, though the defect may have room for more electrons. So a level may be missing where the Fermi level is high.", "HSE06 often makes so wide a gap too narrow, by a few tenths of an eV or, in the widest, by over 2 eV, so levels may lie further from one edge or both than is given, and one just inside the true gap may be missed."], "on DD-RSH-CAM": ["Our DFT code then relaxed the perfect cell and seven of the defect's structures in DD-RSH-CAM, on the same lattice. The perfect cell's atoms moved by up to 0.02 Å, which gained 0.04 eV, and the defect's structures were given the same moves beforehand. The valence-band top and the gap of 6.84 eV are DD-RSH-CAM's by our DFT code for the crystal's own cell, whose atoms were relaxed likewise, but on a k-mesh and with its symmetry kept. That widened the gap by 0.09 eV. DD-RSH-CAM's share of exact exchange falls from 100% at short range to 22% at long range, which is the inverse of the crystal's electronic permittivity, and is half way between at 0.3 Å. Where a band edge is made of d levels whose shell isn't full, DD-RSH-CAM's gap can be far too wide: by 1 to 3 eV in the monoxides from MnO to NiO (Liu et al., 2020, J. Phys.: Condens. Matter 32, 015502). In our tests it is 0.7 eV too wide in TiO₂, whose shell is empty, and in LiCoO₂, whose cobalt has no moment, it is 6.5 eV where HSE06 gives 4.2.", "At each structure's end our DFT code searched for a lower electronic state, with the net spin free. The atoms were held in that search, so it can miss a state that is lower only once they have moved. For the states that count it found none more than 0.03 eV lower.", "Last, this hybrid relaxed the defect straight from each supplied structure. At −2, −3, −4 and −5 that gave the state that counts, whose gain on relaxing is from there.", "With r²SCAN, VASP also relaxed the states that are stable or nearly so in a larger supercell, of 144 atoms whose images lie 12.4 Å apart, and corrected them likewise. That changed their energies by +0.13 eV at +1, +0.04 eV at 0, +0.04 eV at −1, −0.03 eV at −2, −0.02 eV at −3, +0.01 eV at −4 and +0.04 eV at −5. DD-RSH-CAM wasn't run in that cell, and its energies at those charges are given the same changes. Any other charge takes the change of the nearest one that was repeated.", "As the Fermi level rises through the gap, the defect's charge goes from +1 to −1, then −5. (+1/−1) lies 4.00 eV above the valence-band top and 2.85 eV below the conduction-band bottom. It takes more than one electron at once (negative U), and there the charge 0 lies 0.59 eV higher. (−1/−5) lies 6.16 eV above the valence-band top and 0.69 eV below the conduction-band bottom. It takes more than one electron at once (negative U), and there the charge −2 lies 0.44 eV higher, −3 lies 0.31 eV higher and −4 lies 0.67 eV higher.", "Counting from the valence-band top, the study from r²SCAN's energies, in HSE06's gap of 5.7 eV, has (+1/−1) at 3.04 eV; (−1/−5) at 5.22 eV. That puts (+1/−1) 2.64 eV and (−1/−5) 0.47 eV below HSE06's conduction-band bottom.", "At a charge of +1, it has 4 O at 1.51 to 1.57 Å, where Hf had 7 O at 2.04 to 2.25 Å (of which 3 O are now 2.97 to 3.00 Å away), and lies 0.7 Å off the site, and one O atom has moved 0.9 Å towards the defect's site. At a charge of −1, it has 3 O at 1.63 to 1.67 Å, where Hf had 7 O at 2.04 to 2.25 Å (of which 4 O are now 2.76 to 2.84 Å away), and lies 0.6 Å off the site. At a charge of −5, it has 1 O at 1.74 Å, where Hf had 7 O at 2.04 to 2.25 Å (of which 6 O are now 2.33 to 3.79 Å away), and lies 1.5 Å off the site, and one O atom has moved 1.2 Å off its site.", "At a charge of −3 it can rearrange, but the best such structure that was found misses being stable by 0.31 eV where it comes nearest: it has 2 O at 1.65 Å, where Hf had 7 O at 2.04 to 2.25 Å (of which 5 O are now 2.82 to 4.18 Å away), and lies 1.9 Å off the site.", "The defect's own relaxation in DD-RSH-CAM gained 0.08 eV at +1, 0.03 eV at 0, 0.02 eV at −1, 0.31 eV at −2, 0.44 eV at −3, 0.59 eV at −4 and 0.04 eV at −5.", "The following capture's numbers are only for information, and aren't settled, since one of its two states isn't counted as stable. At a charge of −2 the defect can capture a hole from the valence-band top, which frees 6.59 eV. The atoms then move, by 2.3 amu^½ Å in mass-weighted distance, and give 0.98 eV to phonons, so the emission peaks at 5.61 eV. Of that relaxation, 0.30 eV is the correction for the cell's size, mostly for the ions' polarisation beyond it. The motion and its forces are only those within the cell. By the forces that set off that motion, the phonons' mean energy is 66 meV, and so the Huang–Rhys factor is 15. That makes the band 0.60 eV wide at half its height in the cold, and 0.65 eV at 300 K. The two states' parabolas cross 8.0 eV up, which is the classical barrier to capture without light. Any error in DD-RSH-CAM's gap passes into these energies. This capture is at the level (−1/−2), 6.59 eV above the valence-band top and 0.25 eV below the conduction-band bottom. That isn't among the levels above, since the state at a charge of −2 misses being stable by 0.44 eV where it comes nearest. In that state, with one unpaired electron and 53% of the atoms' spin on two Hf, it has 3 O at 1.63 Å, where Hf had 7 O at 2.04 to 2.25 Å (of which 4 O are now 2.81 to 2.86 Å away), and lies 0.6 Å off the site.", "At a charge of −5 the correction for the cell's size is 3.1 eV. It takes the charge as a point, and hasn't been tested here at so high a charge, so what rests on that state is less sure than usual. The study stops at a charge of −5, though the defect may have room for more electrons. So a level may be missing where the Fermi level is high."]}, "run_times": ["HSE06 single point, with a search for lower states, in our DFT code (72 atoms): 380 s on 8 vCPUs (AMD EPYC).", "HSE06 relaxation, with a search for lower states, in our DFT code (72 atoms): 234 s on 8 vCPUs (AMD EPYC).", "HSE06 band edges of the host in our DFT code (12 atoms): 18 s on 16 vCPUs (AMD EPYC).", "HSE06 relaxation of the host's own cell in our DFT code (12 atoms): 77 s on 8 vCPUs (AMD EPYC).", "HSE06 band edges of the host in our DFT code (12 atoms): 34 s on 8 vCPUs (AMD EPYC).", "HSE06 relaxation, with a search for lower states, in our DFT code, 7 runs (72 atoms): 20 to 32 s each on one H100.", "DD-RSH-CAM single point, with a search for lower states, in our DFT code (72 atoms): 658 s on 8 vCPUs (AMD EPYC).", "DD-RSH-CAM relaxation, with a search for lower states, in our DFT code (72 atoms): 457 s on 8 vCPUs (AMD EPYC).", "DD-RSH-CAM band edges of the host in our DFT code (12 atoms): 44 s on 16 vCPUs (AMD EPYC).", "DD-RSH-CAM relaxation of the host's own cell in our DFT code (12 atoms): 110 s on 8 vCPUs (AMD EPYC).", "DD-RSH-CAM band edges of the host in our DFT code (12 atoms): 155 s on 8 vCPUs (Intel Xeon).", "DD-RSH-CAM relaxation, with a search for lower states, in our DFT code, 3 runs (72 atoms): 31 to 42 s each on one H200.", "DD-RSH-CAM relaxation, with a search for lower states, in our DFT code, 4 runs (72 atoms): 32 to 68 s each on one H100.", "DD-RSH-CAM single point, with a search for lower states, in our DFT code (72 atoms): 14 s on one H100.", "HSE06 single point of a reference in our DFT code, 2 runs (2 to 4 atoms): 20 to 61 s each on 8 vCPUs (AMD EPYC).", "r²SCAN single point, with a search for lower states, in our DFT code, 4 runs (72 atoms): 44 to 57 s each on 8 vCPUs (AMD EPYC).", "r²SCAN single point of a reference in our DFT code, 2 runs (2 to 4 atoms): 3 to 7 s each on 8 vCPUs (AMD EPYC)."]}